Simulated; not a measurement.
{"formula": "C13H12N2O5", "space_group": "P-1", "property": "Bader charges", "method": {"name": "r²SCAN+rVV10, with Bader's analysis of the density", "program": "our DFT code", "known_error": "In our tests on over 100 crystals, our DFT code's and VASP's mean charges of an element differed by 0.01 e in the median, and by about 0.3 e at most, in perchlorates, where our DFT code's match a calculation with all the electrons."}, "notes": ["Sites are numbered by element in the order of the structure's list, and are given only where an element's atoms differ by 0.05 e or more.", "A Bader charge is not an oxidation state: in a salt it's usually smaller, and in an alloy it also counts how the atoms share the space.", "Our own script averages the atoms' charges, and gives any maximum of the density on a bond between two like atoms of a non-metal or metalloid to those atoms."], "caution": "The crystal's structure or ground state is in some doubt; see the notes after the results.", "structure": {"cell": {"a": 8.349, "b": 8.629, "c": 9.584, "alpha": 69.33, "beta": 80.78, "gamma": 63.74}, "sites": [["C", "2i", 0.0026, 0.0055, 0.2391], ["C", "2i", 0.021, 0.1162, 0.2993], ["C", "2i", 0.0217, 0.7855, 0.1476], ["C", "2i", 0.0949, 0.6313, 0.1041], ["C", "2i", 0.1261, 0.8422, 0.2037], ["C", "2i", 0.1819, 0.9581, 0.8034], ["C", "2i", 0.1871, 0.1104, 0.3411], ["C", "2i", 0.2425, 0.3844, 0.5224], ["C", "2i", 0.2794, 0.5299, 0.1171], ["C", "2i", 0.3007, 0.1117, 0.9077], ["C", "2i", 0.3101, 0.7374, 0.2163], ["C", "2i", 0.3088, 0.219, 0.4734], ["C", "2i", 0.3852, 0.5818, 0.1729], ["H", "2i", 0.0116, 0.5909, 0.062], ["H", "2i", 0.1495, 0.3789, 0.6159], ["H", "2i", 0.176, 0.5087, 0.4314], ["H", "2i", 0.285, 0.094, 0.027], ["H", "2i", 0.3017, 0.2448, 0.8471], ["H", "2i", 0.3423, 0.4079, 0.0841], ["H", "2i", 0.3562, 0.3929, 0.5564], ["H", "2i", 0.3748, 0.0923, 0.5629], ["H", "2i", 0.3924, 0.777, 0.26], ["H", "2i", 0.3999, 0.2247, 0.3784], ["H", "2i", 0.4254, 0.0054, 0.8871], ["H", "2i", 0.5274, 0.4988, 0.1837], ["O", "2i", 0.1533, 0.2114, 0.4286], ["O", "2i", 0.1725, 0.5808, 0.7717], ["O", "2i", 0.2256, 0.7559, 0.5612], ["O", "2i", 0.3234, 0.8322, 0.7946], ["O", "2i", 0.3338, 0.0262, 0.2972], ["N", "2i", 0.1412, 0.7287, 0.6759], ["N", "2i", 0.158, 0.0961, 0.8544]], "relaxed_in": "r²SCAN+rVV10", "starting_structure": "a measured one from the Crystallography Open Database"}, "values": {"mean_charges_e": {"C": 0.35, "H": 0.07, "O": -0.9, "N": -0.44}, "charges_of_unlike_sites_e": {"C1": 0.04, "C2": 0.21, "C3": 0.35, "C4": 0.01, "C5": 0.0, "C6": 1.54, "C7": 1.73, "C8": 0.0, "C9": -0.02, "C10": 0.32, "C11": -0.01, "C12": 0.38, "C13": -0.01, "H1": 0.07, "H2": 0.02, "H3": 0.03, "H4": 0.06, "H5": 0.07, "H6": 0.08, "H7": 0.04, "H8": 0.07, "H9": 0.11, "H10": 0.09, "H11": 0.1, "H12": 0.1, "O1": -1.14, "O2": -0.48, "O3": -0.45, "O4": -1.21, "O5": -1.21, "N1": 0.45, "N2": -1.34}, "mean_basin_volumes_Å3": {"C": 9.1, "H": 6.1, "O": 16.0, "N": 8.3}}, "ground_state": {"method": "r²SCAN+rVV10", "program": "our DFT code", "energy_above_hull_meV_per_atom": 333, "magnetic_order": "none"}, "notes_on_the_results": {"notes": ["The remaining notes are on the crystal's structure and ground state.", "Its volume ends 8% smaller than in the measured structure from which it began. The calculation leaves out thermal and zero-point expansion.", "In our tests on crystals of molecules, so narrow a gap in r²SCAN+rVV10 was typically 25 to 40% narrower than HSE06's, which may itself be too narrow."]}, "run_times": {"this_property": ["Our DFT code, r²SCAN+rVV10 single point with Bader charges (64 atoms, 80 k-points): 61 s on 16 vCPUs (Intel Xeon)."]}}